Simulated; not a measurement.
{"formula": "Ca4LaO(BO3)3", "space_group": "Cm", "property": "surface energy and band edges", "of": {"face": "(1 1 -1)", "terminations": ["half a plane of Ca2O2, with Ca at 0.75 Å beneath it as cut", "half a plane of Ca2O2, with O at 0.62 Å beneath it as cut"]}, "method": {"name": "r²SCAN on a slab", "program": "dft"}, "notes": ["The cut leaves half of one plane on each side, and a face that ends in a whole plane can have very different values.", "The cut breaks 14.8 Ca–O (2.33 to 2.56 Å) and 3.0 La–O (2.30 to 2.45 Å) bonds per nm², for the two new faces together.", "The slab's two sides differ, so its energy and stress are their means, and any pair of numbers is in the order of the terminations.", "The slab is bare and stoichiometric. A learned potential (PET-OMat) chose its cut.", "The remaining notes are on the crystal's structure and ground state.", "The gap in r²SCAN is typically 20 to 30% too narrow, by our tests."], "caution": "Some of these results are doubtful; see the notes after them.", "structure": {"cell": {"a": 8.147, "b": 16.047, "c": 3.628, "beta": 101.4}, "sites": [["Ca", "4b", 0, 0.1144, 0], ["Ca", "4b", 0.1287, 0.3186, 0.3381], ["La", "2a", 0.3532, 0, 0.6652], ["B", "2a", 0.7412, 0, 0.3764], ["B", "4b", 0.3128, 0.1958, 0.7578], ["O", "2a", 0.1734, 0, 0.0818], ["O", "2a", 0.5683, 0, 0.279], ["O", "4b", 0.1601, 0.1687, 0.5588], ["O", "4b", 0.322, 0.2707, 0.9453], ["O", "4b", 0.326, 0.4252, 0.4247], ["O", "4b", 0.4554, 0.1485, 0.7631]], "relaxed_in": "r²SCAN", "starting_structure": "a measured one from the Crystallography Open Database", "slab": {"atoms": 90, "thickness_A": 17.2, "surface_cell": {"a": 8.24, "b": 9.0, "gamma": 65.9}}}, "values": {"mean_surface_energy_J_per_m2": null, "ionisation_energy_eV": null, "electron_affinity_eV": null}, "ground_state": {"method": "r²SCAN", "program": "dft", "energy_above_hull_meV_per_atom": 1, "magnetic_order": "none"}, "notes_on_the_results": {"notes": ["As cut, the slab has an electric field inside, from a polar cut or from charge that passes between its sides, and it wasn't relaxed. Another termination of this face needn't have one. Such a field tilts a slab's levels, and makes its energy depend on its thickness. So its figures are unreliable, and none is given as a value."], "on_the_method": {"known_error": "None applies, since it gives no value."}}, "run_times": {"this_property": ["The learned potential PET-OMat, first guess at the structure, which DFT may not use (18 atoms): 9 s on 4 vCPUs (Intel Xeon).", "The learned potential PET-OMat, screening and relaxations of candidate slabs, 5 runs (at most 128 atoms): from 93 s (1 face) to 11 min (13 faces) on 16 vCPUs (AMD EPYC), summing to 26 min.", "r²SCAN single point, 17 runs: from 40 s (18 atoms, 931 k-points) to 6.5 min (108 atoms, 42 k-points, cell with vacuum) on 16 vCPUs (AMD EPYC), summing to 47 min.", "r²SCAN single point, 5 runs (18 atoms): from 16 s (63 k-points) to 28 s (81 k-points) on 4 vCPUs (AMD EPYC), summing to 1.8 min.", "r²SCAN single point with band energies, 2 runs (18 atoms, bands at 1 k-point): 13 s (24 k-points) and 15 s (45 k-points) on 4 vCPUs (AMD EPYC).", "HSE06 single point (18 atoms, 24 k-points): 18 s on 16 vCPUs (AMD EPYC).", "Together these used 20 vCPU-hours.", "These runs were for 7 cuts of its faces together."]}}